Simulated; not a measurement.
{"formula": "CaAg8Bi3", "space_group": "P3m1", "property": "orbital make-up of the electronic states", "method": {"name": "r²SCAN, with Löwdin's projections of the states", "program": "our DFT code", "known_error": "In our tests on 61 crystals, our DFT code and VASP agreed within 0.05 eV on a centre and 1 point on a share nine times in ten, but another choice of orbitals often changes a share by 10 to 60% of itself, and typically moves a centre by 0.1 eV, or by 0.3 for an early metal's d and 0.7 for a metal's p."}, "notes": ["Our DFT code projects the states on free atoms' orbitals, made orthogonal by Löwdin's method, and our own script averages over energy, so counts and shares are approximate.", "A shell's centre is the mean energy of the middle 80% of its filled states, over all its element's atoms, and its marks are the means around their 10% and 90% points. Its count includes its share of the bonds, so a formally empty shell has one too.", "Energies are from the Fermi level, and states are counted down to −12 eV, or −17 for Bi 6s and Bi 6p. A shell may have gaps between its marks, so its centre is a mean and needn't be a level. Weight in a distant band can pull a mark far out, and the centre too.", "Densities of states are of both spins, and are converged to about 5%, except beside narrow peaks and in dips. Those at the Fermi level are averaged over about 0.1 eV, so beside a steep edge they take in its tail.", "The empty d shell of Ca is projected on for the shares, and not for the counts.", "The d shell of Ca is wide enough to take in part of the neighbours' states, so its weight at the Fermi level can be too high.", "These states are calculated without spin–orbit coupling, which would split Bi 6p."], "caution": "Some of these results are doubtful; see the notes after them.", "structure": {"cell": {"a": 5.698, "c": 9.248}, "sites": [["Ca", "1a", 0, 0, 0], ["Ag", "1b", "1/3", "2/3", 0.0603], ["Ag", "1b", "1/3", "2/3", 0.5602], ["Ag", "3d", 0.1651, 0.8349, 0.3117], ["Ag", "3d", 0.5011, 0.4989, 0.8116], ["Bi", "1a", 0, 0, 0.622], ["Bi", "1c", "2/3", "1/3", 0.1099], ["Bi", "1c", "2/3", "1/3", 0.518]], "relaxed_in": "r²SCAN", "starting_structure": "a calculated one from the Alexandria database"}, "values": {"filled_shells": {"Ag 4d": {"electrons_per_atom": 9.9, "centre_eV": -4.85, "lower_mark_eV": -5.9, "upper_mark_eV": -3.7}, "Bi 6s": {"electrons_per_atom": 2.0, "centre_eV": -10.89, "lower_mark_eV": -12.2, "upper_mark_eV": -4.8}, "Bi 6p": {"electrons_per_atom": 3.6, "centre_eV": -2.95, "lower_mark_eV": -5.9, "upper_mark_eV": -0.6}}, "states_at_the_fermi_level_per_eV_per_atom": 0.29, "mean_states_per_eV_per_atom_in_ranges_from_the_fermi_level": {"−1.5 to 0 eV": 0.31, "−0.3 to 0 eV": 0.28, "0 to 0.3 eV": 0.32, "0 to 1.5 eV": 0.3}, "shares_at_the_fermi_level_percent": {"Bi 6p": 41, "Ca 3d": 9, "Ag 4d": 7, "Bi 6s": 2, "the rest": 42}, "states_at_the_fermi_level_per_eV_per_atom_of_its_element": {"Ca 3d": 0.3, "Ag 4d": 0.031, "Bi 6s": 0.023, "Bi 6p": 0.47}}, "ground_state": {"method": "r²SCAN", "program": "our DFT code", "energy_above_hull_meV_per_atom": 98, "magnetic_order": "none"}, "notes_on_the_results": {"notes": ["Within 1.5 eV of the Fermi level the density of states, per eV and atom and averaged over about 0.1 eV, is highest (0.49) at −1.10 eV. It stays above half of that from −1.28 to −0.93 eV. Within 1.5 eV of the Fermi level it is lowest (0.18) at −0.85 eV.", "The rest of the states lies in shells that aren't named, such as most elements' outer s, or in no orbital, as between the atoms. At the Fermi level it is so large that the named shells are a poor description. Most metals' empty p shells aren't projected on, so their neighbours' counts and shares take in part of that weight."]}, "run_times": {"this_property": ["Our DFT code, r²SCAN single point with density of states, 2 runs (12 atoms, 196 k-points, 1,183-point k-mesh for the density of states): 40 to 41 s each on 16 vCPUs (AMD EPYC).", "Of these, the runs added for the analysis of the shells (methods run: r²SCAN) used 11 vCPU-minutes.", "Of these, the runs added for the analysis of the Fermi level (methods run: r²SCAN) used 11 vCPU-minutes.", "A calculation may also rest on runs that weren't added for it."]}}